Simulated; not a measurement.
{"step": "SiHCl2* → SiCl2* + H*", "face": "Mo₅Si₃(110)", "about": "Part of a network of reactions for the thermal atomic layer deposition of Mo5Si3 on itself. The slab was cut from the crystal at rev-vdW-DF2's lattice (a = 9.661, c = 4.905 Å), and is 6.8 Å thick, with its lowest 39% of atoms held and Si outermost. In rev-vdW-DF2 it had the lowest surface energy of 18 endings of 3 low-index faces that aren't polar, each in its smallest cell, at chemical potentials midway between those of the film's equilibria with its two neighbouring solids. In rev-vdW-DF2's tests of this slab with Cl, CO and an adatom, a finer k-mesh than the energies' moved an energy of adsorption by up to 0.01 eV (0.7%), a wider cell (where the site was the same) by 0.010 eV (0.5%), and more held layers by 0.11 eV (5.8%), where the percentages are of those energies' mean size.", "method": "Plane-wave PAW DFT in our DFT code. rev-vdW-DF2 made the structures and vibrations, from starts that learned potentials proposed, and r²SCAN+rVV10, optB88-vdW and RPBE are single points on those structures. optB88-vdW is close kin to rev-vdW-DF2, so their agreement shows little, and RPBE has no dispersion, so it binds large fragments too weakly. A star marks what is adsorbed. Each fragment is alone in its cell on a clean face, where a film that grows is crowded and rough. Energies are electronic, with no zero-point energy unless they say so. The slab is Mo30Si24, with its lowest 21 atoms held, in a cell of 1.01 nm² by 22.5 Å, with a dipole correction. Its k-mesh is 2×2 shifted for structures and 3×3 for energies, which are extrapolated from a Gaussian smearing of 0.2 eV. Each energy had a search for lower electronic states. rev-vdW-DF2's also tested for a magnet, and the other methods have spin only where it found one. Wavenumbers are with the slab held still, so by the reduced mass the stretch of a bond to one of its atoms is too low, by up to about half where that atom is much the lighter. Reactants and products are each at their lowest found, and apart, from runs that aren't among those timed here. Atoms count as bonded within 1.22 times the sum of their covalent radii plus 0.1 Å, and hollows of different stacking aren't told apart.", "search": "The learned potential PET-MAD began 18 scans and 40 guesses with the bonds half made, and refined the lowest, which it also tried at 24 other places. Another learned potential climbed from 32 copies of the lowest tops. DFT tried 2 of the lowest paths, and a lower one may exist. Moves between sites and conformers are taken to be faster than the step. One calculator jumped between all these structures, which is the likely cause of any warning on its trajectory's energy.", "known_errors": ["Against 15 barriers of small molecules on Ru, Rh, Ir and NiAl, derived from measurements (three are those of functionals that match molecular beams, one of them RPBE), the mean absolute error was 0.41 eV (46% of the mean size) in rev-vdW-DF2, 0.50 (55%) in r²SCAN+rVV10, 0.35 (39%) in optB88-vdW and 0.16 (18%) in RPBE. On average rev-vdW-DF2 put the 7 from the gas 0.56 eV (77%) too low, the 5 splittings on the surface 0.29 eV (31%) too low and the 3 recombinations 0.28 eV (22%) too high. In rev-vdW-DF2, 29 differences between them of over 0.2 eV (0.87 on average) were 58% off, and 86% had the right sign. So rev-vdW-DF2 missed our pass mark (0.2 eV and 25%, with differences under 50% off and 85% right in sign). RPBE met it. Trends between faces are barely tested. No measured case had a halogen, a precursor or a large ligand, or was on Mo or a silicide.", "A random 162 steps were searched again on PET-MAD alone, about three times as hard and from another seed. In rev-vdW-DF2 its top was over 0.1 eV lower (about 14% of a typical barrier) in 24, and that much higher in 11. Only 10 of the lower ones were converged saddles that lead to the products, and those were at most 0.5 eV lower.", "As a test of the program alone, VASP made r²SCAN+rVV10 single points on the same structures for 1099 steps of smaller fragments without spin. Its barriers differed from our DFT code's by a mean 0.004 eV (0.6% of their mean size), and by at most 0.03."], "outcome": "The top is a saddle that was converged on DFT's forces, with a negative curvature along its mode. DFT relaxations from its two sides gave the structures before and after it. Those could stop at 0.05 eV/Å, so either may be a shelf and no true minimum.", "top_above_the_reactants_eV": {"rev-vdW-DF2": 0.73, "r²SCAN+rVV10": 0.77, "optB88-vdW": 0.72, "RPBE": 0.75, "range": "0.05 eV, 7% of their mean size (0.05 eV without RPBE)"}, "reaction_energy_eV": {"rev-vdW-DF2": -0.11, "r²SCAN+rVV10": -0.1, "optB88-vdW": -0.11, "RPBE": -0.09, "range": "0.02 eV, 20% of their mean size (0.01 eV without RPBE)", "signs": "agree"}, "rates": {"about": "By transition-state theory, at kT/h over the highest in free energy of the top and the two sides, with no tunnelling, diffusion or count of equivalent paths. Where two fragments meet, a constant is per site, and is to be multiplied by both coverages. The adsorbate's atoms vibrate harmonically on a rigid slab, with imaginary modes and those under 50 cm⁻¹ raised to that, which understates the entropy of what is loosely bound.", "°C": [200, 300, 400], "forward": {"rev-vdW-DF2_zero_point_change_to_the_top_eV": -0.06, "rev-vdW-DF2_prefactor_over_the_top_at_300_°C_per_s": "1.3e+13", "log10_rate_constant_per_s": {"rev-vdW-DF2": [5.9, 7.2, 8.2], "r²SCAN+rVV10": [5.5, 6.9, 7.8], "optB88-vdW": [6.0, 7.3, 8.2], "RPBE": [5.7, 7.0, 8.0], "range": [0.5, 0.4, 0.4], "range_without_RPBE": [0.5, 0.4, 0.4]}}, "backward": {"rev-vdW-DF2_zero_point_change_to_the_top_eV": -0.03, "rev-vdW-DF2_prefactor_over_the_top_at_300_°C_per_s": "8.8e+12", "log10_rate_constant_per_s": {"rev-vdW-DF2": [4.3, 5.8, 6.9], "r²SCAN+rVV10": [3.9, 5.5, 6.7], "optB88-vdW": [4.3, 5.9, 7.0], "RPBE": [4.2, 5.8, 6.9], "range": [0.4, 0.4, 0.3], "range_without_RPBE": [0.4, 0.4, 0.3]}}}, "in_rev-vdW-DF2": {"apart": {"SiHCl2*": "Si to 2 Mo; H to 1 Mo", "SiCl2*": "Si to 2 Mo", "H*": "H to 2 Mo"}, "along_the_path": {"before": {"eV_against_the_top_on_the_structures_mesh": -0.69, "parting_Si2–H3_Å": 1.64, "bonded": "Si to 2 Mo; H to 1 Mo"}, "top": {"eV_against_the_top_on_the_structures_mesh": 0.0, "parting_Si2–H3_Å": 2.79, "bonded": "Si to 2 Mo; H to 1 Si"}, "after": {"eV_against_the_top_on_the_structures_mesh": -0.48, "parting_Si2–H3_Å": 3.74, "bonded": "Si to 2 Mo; H to 1 Si"}}, "at_the_top": {"bonds_to_the_slab_Å": {"Si2–Mo(s)": [2.48, 2.52], "H3–Si(s)": [1.53]}, "own_bonds_Å": {"Cl1–Si2": 2.1, "Si2–Cl4": 2.1}, "bader_charge_e": -0.81, "bader_charges_e": {"Cl1": -0.74, "Si2": 1.21, "H3": -0.54, "Cl4": -0.74}, "work_function_eV": {"clean": 4.92, "with_it": 5.38}, "d_band_centre_of_the_bonded_atoms_when_clean_eV": -0.32, "largest_move_of_a_slab_atom_Å": 0.18, "wavenumbers_cm-1": "629i 35 60 69 122 131 224 241 481 501 585 1872", "structure_Å": "Cl1 0.00 0.00 2.45; Si2 1.22 -1.16 1.21; H3 0.36 -3.82 1.11; Cl4 2.39 -2.24 2.58; Mo(s) 2.22 -0.27 -0.88; Mo(s) 0.31 -2.31 -0.84; Si(s) -0.17 -4.79 0.04"}}, "run_times": ["a search for a fragment's poses with the learned potential PET-MAD (58 atoms): 295 s on 16 vCPUs (AMD EPYC).", "a search for a step's saddles with the learned potential PET-MAD (58 atoms): 910 s on 16 vCPUs (Intel Xeon).", "rev-vdW-DF2 search for a saddle and its ends in our DFT code, with the learned potential PET-MAD choosing the steps (58 atoms): 694 s on 16 vCPUs (Intel Xeon).", "rev-vdW-DF2 relaxation of a slab in our DFT code (54 atoms): 20 s on 16 vCPUs (AMD EPYC).", "rev-vdW-DF2 single point on a slab in our DFT code, with a search for lower electronic states, 3 runs (54 to 58 atoms): 14 to 171 s each on 16 vCPUs (AMD EPYC, Intel Xeon).", "r²SCAN+rVV10 single point on a slab in our DFT code, with a search for lower electronic states, 2 runs (54 to 58 atoms): 105 to 124 s each on 16 vCPUs (Intel Xeon).", "optB88-vdW single point on a slab in our DFT code, with a search for lower electronic states, 2 runs (54 to 58 atoms): 19 to 23 s each on 16 vCPUs (AMD EPYC).", "RPBE single point on a slab in our DFT code, with a search for lower electronic states, 2 runs (54 to 58 atoms): 16 to 49 s each on 16 vCPUs (AMD EPYC, Intel Xeon).", "searches for saddles and their ends with a learned potential, and not DFT (58 atoms): 18 s on one shared H100.", "rev-vdW-DF2 force constants of an adsorbate by finite differences in our DFT code (58 atoms): 187 s on 16 vCPUs (AMD EPYC)."]}